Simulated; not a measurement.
{"formula": "LaPdCu", "space_group": "C2/m", "property": "plasma frequency and Fermi velocity", "method": {"name": "r²SCAN", "program": "The DFT code and BoltzTraP2 26.3.1", "known_error": "In our tests on 28 metals, its plasma frequencies missed the measured ones by 13% in the median and were mostly too high, most of all in the magnets Fe and FeSn, at 1.7 and 2.6 times the measured."}, "notes": ["BoltzTraP2 interpolated the bands from 1214 irreducible k-points. The sums over the Fermi surface are at 300 K, without spin–orbit coupling. The plasma frequency is Drude's, unscreened. All electrons are taken to have one mean free path λ, which isn't calculated. Correlations that make electrons heavier are left out."], "caution": "The crystal's structure or ground state is in some doubt; see the notes after the results.", "structure": {"cell": {"a": 10.462, "b": 4.458, "c": 7.331, "beta": 132.62}, "sites": [["La", "4i", 0.0327, 0, 0.2834], ["Pd", "4i", 0.3249, 0, 0.2835], ["Cu", "4i", 0.3443, 0, 0.8915]], "relaxed_in": "r²SCAN", "starting_structure": "a calculated one from the Alexandria database"}, "values": {"plasma_frequency_eV": 3.53, "rms_fermi_velocity_1e5_m_per_s": 4.05, "resistivity_times_mean_free_path_1e-16_ohm_m2": 17.8, "lowest_plasma_frequency_eV": 3.23, "highest_plasma_frequency_eV": 3.91, "resistivity_times_mean_free_path_along_best_axis_1e-16_ohm_m2": 14.6, "resistivity_times_mean_free_path_along_worst_axis_1e-16_ohm_m2": 21.9}, "ground_state": {"method": "r²SCAN", "program": "dft", "energy_above_hull_meV_per_atom": 35, "magnetic_order": "none"}, "notes_on_the_results": {"notes": ["The plasma frequency is 3.91 eV along b, 3.40 at 22° from the normal to the ab plane and 3.23 at 2° from [10−1], with a root mean square of 3.53. On their own k-mesh, these sums have 0.61 states per eV and atom at the Fermi level.", "The resistivity times λ is 14.6 × 10⁻¹⁶ Ω m² along b, 18.6 at 19° from [101] and 21.9 at 7° from [10−1], with a harmonic mean of 17.8.", "The remaining notes are on the crystal's structure and ground state.", "Another structure of this formula, one from Alexandria in space group P-6m2, lies 12 meV per atom below the crystal."]}, "run_times": {"this_property": ["r²SCAN single point with band energies (6 atoms, 360 k-points, bands at 163 k-points): 24 s on 4 vCPUs (Intel Xeon).", "r²SCAN single point with band energies, 4 runs (6 atoms, 360 k-points): from 9 s to 34 s (both of those: bands at 320 k-points) on 16 vCPUs, summing to 64 s.", "BoltzTraP2, band interpolation and Boltzmann transport, 3 runs (6 atoms): from 3 s (4 bands, 163 irreducible k-points) to 7 s (5 bands, 1,214 irreducible k-points) on 4 vCPUs (AMD EPYC), summing to 14 s.", "Together these used 20 vCPU-minutes."]}}